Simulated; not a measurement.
{"series": "XPS lines: the passivants of one O vacancy (at O233, a vacancy of O) in a stack of orthorhombic Hf₀.₅Zr₀.₅O₂(100) on amorphous SiO₂, by the passivant", "what_changes": "the passivant. The atom with the hole differs too, as each member says", "about": "These values are gathered from the members' own records, and the series may have further members that aren't given here. A pair of members is compared in the methods that have both. The methods disagree on it if two put it in opposite orders, each by more than any stated margin, and it's otherwise too close to tell if one is within that margin. Signs are counted likewise. A percentage is null where the mean size is within the margin. Agreement between methods doesn't show that they're right.", "quantities": [{"quantity": "the change that the defect makes in an atom's O 1s binding energy, in eV, with the defect in charge −2", "methods_and_checks": ["XPS binding energies by ΔSCF in VASP 6.6.1, with plane waves to 420 eV and PAW potentials, in the screened hybrid HSE06, the meta-GGA r²SCAN and the GGA PBEsol, each self-consistent. A binding energy is the total energy with one core electron taken from one atom, less the ground state's, with the atoms held. The valence electrons relax about the hole. The hole is spherical and has no spin, and the other core electrons are frozen, so there are no multiplets, spin–orbit splittings, satellites or widths. The structures were relaxed beforehand in our DFT code's HSE06. The runs have the one k-point (¼, ¼, ¼). The electron leaves the cell, and the hole's periodic images are removed by this study's own solution of Komsa and Pasquarello's model, with the layers' calculated optical permittivities. That leaves a lone hole at its nearest interface, with the thick layer on each side going on for ever, and with any layer of under 8.5 Å between them as it is. No layer has free carriers. The defect has the lowest form that a search found near its site, from starts that were built by rule or proposed by learned potentials. It's named as it was built, and its bonds show what it became. Only a few of the added and near atoms have a hole. Most near ones were picked for a bond to an added atom or for the largest change of their potential in our DFT code, so they aren't typical. Each charge has the spin that a search for lower electronic states found in our DFT code, and keeps it with the hole. Of the charges that stayed at the defect, those given are up to three that HSE06 has lowest as the Fermi level crosses the gap of orthorhombic Hf₀.₅Zr₀.₅O₂, with the one at its top, and the neutral one of a bare O vacancy. None under −4 was tried, and those over +4 only for some impurities and added protons. The defect's own images are removed by that model too, with static permittivities, and its cell is lined up with the clean stack at the far atoms. Each binding energy is calculated as a difference from the same line in a gas, and put on an absolute scale by the measured O 1s at 539.9 eV in H₂O (as given in Huang, J. Chem. Theory Comput., 20, 7990, 2024). A shift uses no measured value. The valence edge of orthorhombic Hf₀.₅Zr₀.₅O₂ is its bulk's, at the layer's middle in the clean stack, in each functional's own bands, and a crystal's includes spin–orbit coupling. Its distance from this cell's last filled level is our DFT code's, with r²SCAN's for PBEsol. A measurement from the Fermi level is higher by that level's height over the edge. Against measurements, this study's HSE06 values (r²SCAN's at metals) were off on average by 0.32 eV (28.4%) in 55 shifts of atoms at interfaces or defects (with the right sign in 50 of the 51 of 0.3 eV or more), 0.33 eV (12.1%) in 16 shifts between layers (with the right sign in 16 of the 16 of 0.3 eV or more) and 0.42 eV (42% of a typical shift of 1 eV) in 38 lines counted from another element's or from a metal's Fermi level. Our marks are 25% with nine right signs in ten for each of the first two groups, and 0.5 eV for the third. By those, the first misses. Without GeO₂'s values, whose miss led us to change Ge's PAW file, the first group was 0.29 eV (26.6%) off, and the first misses. 49 more measured values have no calculated one. A measured peak's assignment to a bonding is itself often inferred, and some were measured on another shell, as Ga's and Ge's 3d. Of the shifts in the first two groups, O's 12 were 0.50 eV (32.1%) off. As a test of the frozen core, HSE06's shifts between gas molecules were set against all-electron ΔSCF in PySCF: O 1s was, on average over 15 shifts, 0.02 eV (1%) off. Each value is one atom's, in one small model, and atoms of one bonding differ by a few tenths of an eV in a glass. The core is frozen but for the hole."], "members": [{"member": "a vacancy of O, with 2 Al in place of Hf and Zr beside it (built at O233, Hf46 and Zr44), 1.0 Å into the orthorhombic Hf₀.₅Zr₀.₅O₂ from interface 1: O243, bonded to the added Al, with bonds to one Al and one Zr", "HSE06": -0.64, "r²SCAN": -0.6, "PBEsol": -0.56}, {"member": "a vacancy of O, with 2 H (built at O233), 0.1 Å into the amorphous SiO₂ from interface 1: O250, 3.9 Å from the defect's centre, with bonds to one Hf, one Si and one Zr", "HSE06": -0.47, "PBEsol": -0.38}, {"member": "a vacancy of O, with 2 La in place of Hf and Zr beside it (built at O233, Hf46 and Zr44), 0.8 Å into the orthorhombic Hf₀.₅Zr₀.₅O₂ from interface 1: O135, 4.8 Å from the defect's centre, with bonds to one Hf and one Si", "HSE06": -0.03, "r²SCAN": -0.01, "PBEsol": 0.04}, {"member": "a vacancy of O, with 2 La in place of Hf and Zr beside it (built at O233, Hf46 and Zr44), 0.8 Å into the orthorhombic Hf₀.₅Zr₀.₅O₂ from interface 1: O242, bonded to the added La, with bonds to two Si, one Hf and one La", "HSE06": -1.72, "r²SCAN": -1.69, "PBEsol": -1.59}]}, {"quantity": "the change that the defect makes in an atom's Si 2p binding energy, in eV, with the defect in charge −2", "methods_and_checks": ["XPS binding energies by ΔSCF in VASP 6.6.1, with plane waves to 420 eV and PAW potentials, in the screened hybrid HSE06, the meta-GGA r²SCAN and the GGA PBEsol, each self-consistent. A binding energy is the total energy with one core electron taken from one atom, less the ground state's, with the atoms held. The valence electrons relax about the hole. The hole is spherical and has no spin, and the other core electrons are frozen, so there are no multiplets, spin–orbit splittings, satellites or widths. The structures were relaxed beforehand in our DFT code's HSE06. The runs have the one k-point (¼, ¼, ¼). The electron leaves the cell, and the hole's periodic images are removed by this study's own solution of Komsa and Pasquarello's model, with the layers' calculated optical permittivities. That leaves a lone hole at its nearest interface, with the thick layer on each side going on for ever, and with any layer of under 8.5 Å between them as it is. No layer has free carriers. The defect has the lowest form that a search found near its site, from starts that were built by rule or proposed by learned potentials. It's named as it was built, and its bonds show what it became. Only a few of the added and near atoms have a hole. Most near ones were picked for a bond to an added atom or for the largest change of their potential in our DFT code, so they aren't typical. Each charge has the spin that a search for lower electronic states found in our DFT code, and keeps it with the hole. Of the charges that stayed at the defect, those given are up to three that HSE06 has lowest as the Fermi level crosses the gap of orthorhombic Hf₀.₅Zr₀.₅O₂, with the one at its top, and the neutral one of a bare O vacancy. None under −4 was tried, and those over +4 only for some impurities and added protons. The defect's own images are removed by that model too, with static permittivities, and its cell is lined up with the clean stack at the far atoms. Each binding energy is calculated as a difference from the same line in a gas, and put on an absolute scale by the measured Si 2p at 107.3 eV in SiH₄ (as given in Ozaki, arXiv:1607.05544, 2016). A shift uses no measured value. The valence edge of orthorhombic Hf₀.₅Zr₀.₅O₂ is its bulk's, at the layer's middle in the clean stack, in each functional's own bands, and a crystal's includes spin–orbit coupling. Its distance from this cell's last filled level is our DFT code's, with r²SCAN's for PBEsol. A measurement from the Fermi level is higher by that level's height over the edge. Against measurements, this study's HSE06 values (r²SCAN's at metals) were off on average by 0.32 eV (28.4%) in 55 shifts of atoms at interfaces or defects (with the right sign in 50 of the 51 of 0.3 eV or more), 0.33 eV (12.1%) in 16 shifts between layers (with the right sign in 16 of the 16 of 0.3 eV or more) and 0.42 eV (42% of a typical shift of 1 eV) in 38 lines counted from another element's or from a metal's Fermi level. Our marks are 25% with nine right signs in ten for each of the first two groups, and 0.5 eV for the third. By those, the first misses. Without GeO₂'s values, whose miss led us to change Ge's PAW file, the first group was 0.29 eV (26.6%) off, and the first misses. 49 more measured values have no calculated one. A measured peak's assignment to a bonding is itself often inferred, and some were measured on another shell, as Ga's and Ge's 3d. Of the shifts in the first two groups, Si's 36 were 0.20 eV (10.8%) off. As a test of the frozen core, HSE06's shifts between gas molecules were set against all-electron ΔSCF in PySCF: Si 2p was, on average over 5 shifts, 0.26 eV (12%) too large. Each value is one atom's, in one small model, and atoms of one bonding differ by a few tenths of an eV in a glass. The core is frozen but for the hole."], "members": [{"member": "a vacancy of O, with 2 Al in place of Hf and Zr beside it (built at O233, Hf46 and Zr44), 1.0 Å into the orthorhombic Hf₀.₅Zr₀.₅O₂ from interface 1: Si169, bonded to the added Al, with bonds to three O and one Al", "HSE06": -2.01, "r²SCAN": -2.01, "PBEsol": -1.77}, {"member": "a vacancy of O, with 2 H (built at O233), 0.1 Å into the amorphous SiO₂ from interface 1: Si169, bonded to the added H, with bonds to three O and one H", "HSE06": -2.4, "r²SCAN": -2.43, "PBEsol": -2.22}, {"member": "a vacancy of O, with 2 La in place of Hf and Zr beside it (built at O233, Hf46 and Zr44), 0.8 Å into the orthorhombic Hf₀.₅Zr₀.₅O₂ from interface 1: Si169, 3.2 Å from the defect's centre, with bonds to three O", "HSE06": -2.27, "r²SCAN": -2.35, "PBEsol": -2.06}], "agreement": {"margin": 0.1, "all methods": {"on_each_member's_sign": {"agree": 3, "disagree": 0}, "on_each_pair's_order": {"agree": 2, "disagree": 0, "too_close_to_tell": 1}}, "r²SCAN against HSE06": {"on_each_member's_sign": {"agree": 3, "disagree": 0}, "on_each_pair's_order": {"agree": 2, "disagree": 0, "too_close_to_tell": 1}, "mean_difference": -0.0367, "mean_absolute_difference_as_percent_of_the_mean_size": 1.6, "mean_absolute_difference_in_changes_between_members_as_percent_of_their_mean_size": 20.5}, "PBEsol against HSE06": {"on_each_member's_sign": {"agree": 3, "disagree": 0}, "on_each_pair's_order": {"agree": 3, "disagree": 0}, "mean_absolute_difference_as_percent_of_the_mean_size": 9.4, "mean_absolute_difference_in_changes_between_members_as_percent_of_their_mean_size": 15.4}}}, {"quantity": "the change that the defect makes in an atom's O 1s binding energy, in eV, with the defect in charge 0", "methods_and_checks": ["XPS binding energies by ΔSCF in VASP 6.6.1, with plane waves to 420 eV and PAW potentials, in the screened hybrid HSE06, the meta-GGA r²SCAN and the GGA PBEsol, each self-consistent. A binding energy is the total energy with one core electron taken from one atom, less the ground state's, with the atoms held. The valence electrons relax about the hole. The hole is spherical and has no spin, and the other core electrons are frozen, so there are no multiplets, spin–orbit splittings, satellites or widths. The structures were relaxed beforehand in our DFT code's HSE06. The runs have the one k-point (¼, ¼, ¼). The electron leaves the cell, and the hole's periodic images are removed by this study's own solution of Komsa and Pasquarello's model, with the layers' calculated optical permittivities. That leaves a lone hole at its nearest interface, with the thick layer on each side going on for ever, and with any layer of under 8.5 Å between them as it is. No layer has free carriers. The defect has the lowest form that a search found near its site, from starts that were built by rule or proposed by learned potentials. It's named as it was built, and its bonds show what it became. Only a few of the added and near atoms have a hole. Most near ones were picked for a bond to an added atom or for the largest change of their potential in our DFT code, so they aren't typical. Each charge has the spin that a search for lower electronic states found in our DFT code, and keeps it with the hole. Of the charges that stayed at the defect, those given are up to three that HSE06 has lowest as the Fermi level crosses the gap of orthorhombic Hf₀.₅Zr₀.₅O₂, with the one at its top, and the neutral one of a bare O vacancy. None under −4 was tried, and those over +4 only for some impurities and added protons. The defect's own images are removed by that model too, with static permittivities, and its cell is lined up with the clean stack at the far atoms. Each binding energy is calculated as a difference from the same line in a gas, and put on an absolute scale by the measured O 1s at 539.9 eV in H₂O (as given in Huang, J. Chem. Theory Comput., 20, 7990, 2024). A shift uses no measured value. The valence edge of orthorhombic Hf₀.₅Zr₀.₅O₂ is its bulk's, at the layer's middle in the clean stack, in each functional's own bands, and a crystal's includes spin–orbit coupling. Its distance from this cell's last filled level is our DFT code's, with r²SCAN's for PBEsol. A measurement from the Fermi level is higher by that level's height over the edge. Against measurements, this study's HSE06 values (r²SCAN's at metals) were off on average by 0.32 eV (28.4%) in 55 shifts of atoms at interfaces or defects (with the right sign in 50 of the 51 of 0.3 eV or more), 0.33 eV (12.1%) in 16 shifts between layers (with the right sign in 16 of the 16 of 0.3 eV or more) and 0.42 eV (42% of a typical shift of 1 eV) in 38 lines counted from another element's or from a metal's Fermi level. Our marks are 25% with nine right signs in ten for each of the first two groups, and 0.5 eV for the third. By those, the first misses. Without GeO₂'s values, whose miss led us to change Ge's PAW file, the first group was 0.29 eV (26.6%) off, and the first misses. 49 more measured values have no calculated one. A measured peak's assignment to a bonding is itself often inferred, and some were measured on another shell, as Ga's and Ge's 3d. Of the shifts in the first two groups, O's 12 were 0.50 eV (32.1%) off. As a test of the frozen core, HSE06's shifts between gas molecules were set against all-electron ΔSCF in PySCF: O 1s was, on average over 15 shifts, 0.02 eV (1%) off. Each value is one atom's, in one small model, and atoms of one bonding differ by a few tenths of an eV in a glass. The core is frozen but for the hole."], "members": [{"member": "a vacancy of O, with 2 Al in place of Hf and Zr beside it (built at O233, Hf46 and Zr44), 1.1 Å into the orthorhombic Hf₀.₅Zr₀.₅O₂ from interface 1: O243, bonded to the added Al, with bonds to one Al and one Zr", "HSE06": -0.28, "r²SCAN": -0.25, "PBEsol": -0.25}, {"member": "a vacancy of O, with 2 F (built at O233), at interface 1: O121, 2.7 Å from the defect's centre, with bonds to two Hf and one Zr", "HSE06": 0.02, "r²SCAN": 0.03, "PBEsol": 0.01}, {"member": "a vacancy of O, with 2 H (built at O233), 0.3 Å into the amorphous SiO₂ from interface 1: O250, 4.1 Å from the defect's centre, with bonds to one Hf, one Si and one Zr", "note": "With the defect in charge 0, Si169 lies 1.4 Å from its own site in the clean stack.", "HSE06": -0.06, "r²SCAN": -0.05, "PBEsol": -0.04}, {"member": "a vacancy of O, with 2 La in place of Hf and Zr beside it (built at O233, Hf46 and Zr44), 0.8 Å into the orthorhombic Hf₀.₅Zr₀.₅O₂ from interface 1: O135, 4.6 Å from the defect's centre, with bonds to two Si", "note": "With the defect in charge 0, O135 lies 1.3 Å from its own site in the clean stack; 5 bonds beyond the defect's own atoms have formed or broken, so the changes include a rearrangement of the stack."}, {"member": "a vacancy of O, with 2 La in place of Hf and Zr beside it (built at O233, Hf46 and Zr44), 0.8 Å into the orthorhombic Hf₀.₅Zr₀.₅O₂ from interface 1: O242, bonded to the added La, with bonds to two Si and one La", "note": "With the defect in charge 0, O135 lies 1.3 Å from its own site in the clean stack; 5 bonds beyond the defect's own atoms have formed or broken, so the changes include a rearrangement of the stack.", "HSE06": -0.04, "r²SCAN": -0.06, "PBEsol": -0.07}]}, {"quantity": "the change that the defect makes in an atom's Si 2p binding energy, in eV, with the defect in charge 0", "methods_and_checks": ["XPS binding energies by ΔSCF in VASP 6.6.1, with plane waves to 420 eV and PAW potentials, in the screened hybrid HSE06, the meta-GGA r²SCAN and the GGA PBEsol, each self-consistent. A binding energy is the total energy with one core electron taken from one atom, less the ground state's, with the atoms held. The valence electrons relax about the hole. The hole is spherical and has no spin, and the other core electrons are frozen, so there are no multiplets, spin–orbit splittings, satellites or widths. The structures were relaxed beforehand in our DFT code's HSE06. The runs have the one k-point (¼, ¼, ¼). The electron leaves the cell, and the hole's periodic images are removed by this study's own solution of Komsa and Pasquarello's model, with the layers' calculated optical permittivities. That leaves a lone hole at its nearest interface, with the thick layer on each side going on for ever, and with any layer of under 8.5 Å between them as it is. No layer has free carriers. The defect has the lowest form that a search found near its site, from starts that were built by rule or proposed by learned potentials. It's named as it was built, and its bonds show what it became. Only a few of the added and near atoms have a hole. Most near ones were picked for a bond to an added atom or for the largest change of their potential in our DFT code, so they aren't typical. Each charge has the spin that a search for lower electronic states found in our DFT code, and keeps it with the hole. Of the charges that stayed at the defect, those given are up to three that HSE06 has lowest as the Fermi level crosses the gap of orthorhombic Hf₀.₅Zr₀.₅O₂, with the one at its top, and the neutral one of a bare O vacancy. None under −4 was tried, and those over +4 only for some impurities and added protons. The defect's own images are removed by that model too, with static permittivities, and its cell is lined up with the clean stack at the far atoms. Each binding energy is calculated as a difference from the same line in a gas, and put on an absolute scale by the measured Si 2p at 107.3 eV in SiH₄ (as given in Ozaki, arXiv:1607.05544, 2016). A shift uses no measured value. The valence edge of orthorhombic Hf₀.₅Zr₀.₅O₂ is its bulk's, at the layer's middle in the clean stack, in each functional's own bands, and a crystal's includes spin–orbit coupling. Its distance from this cell's last filled level is our DFT code's, with r²SCAN's for PBEsol. A measurement from the Fermi level is higher by that level's height over the edge. Against measurements, this study's HSE06 values (r²SCAN's at metals) were off on average by 0.32 eV (28.4%) in 55 shifts of atoms at interfaces or defects (with the right sign in 50 of the 51 of 0.3 eV or more), 0.33 eV (12.1%) in 16 shifts between layers (with the right sign in 16 of the 16 of 0.3 eV or more) and 0.42 eV (42% of a typical shift of 1 eV) in 38 lines counted from another element's or from a metal's Fermi level. Our marks are 25% with nine right signs in ten for each of the first two groups, and 0.5 eV for the third. By those, the first misses. Without GeO₂'s values, whose miss led us to change Ge's PAW file, the first group was 0.29 eV (26.6%) off, and the first misses. 49 more measured values have no calculated one. A measured peak's assignment to a bonding is itself often inferred, and some were measured on another shell, as Ga's and Ge's 3d. Of the shifts in the first two groups, Si's 36 were 0.20 eV (10.8%) off. As a test of the frozen core, HSE06's shifts between gas molecules were set against all-electron ΔSCF in PySCF: Si 2p was, on average over 5 shifts, 0.26 eV (12%) too large. Each value is one atom's, in one small model, and atoms of one bonding differ by a few tenths of an eV in a glass. The core is frozen but for the hole."], "members": [{"member": "a vacancy of O, with 2 Al in place of Hf and Zr beside it (built at O233, Hf46 and Zr44), 1.1 Å into the orthorhombic Hf₀.₅Zr₀.₅O₂ from interface 1: Si169, 3.5 Å from the defect's centre, with bonds to four O", "HSE06": 0.28, "r²SCAN": 0.28}, {"member": "a vacancy of O, with 2 H (built at O233), 0.3 Å into the amorphous SiO₂ from interface 1: Si169, bonded to the added H, with bonds to three O and one H", "note": "With the defect in charge 0, Si169 lies 1.4 Å from its own site in the clean stack.", "PBEsol": -0.43}, {"member": "a vacancy of O, with 2 La in place of Hf and Zr beside it (built at O233, Hf46 and Zr44), 0.8 Å into the orthorhombic Hf₀.₅Zr₀.₅O₂ from interface 1: Si169, 3.0 Å from the defect's centre, with bonds to four O", "note": "With the defect in charge 0, O135 lies 1.3 Å from its own site in the clean stack; 5 bonds beyond the defect's own atoms have formed or broken, so the changes include a rearrangement of the stack.", "HSE06": 0.6}]}, {"quantity": "the change that the defect makes in an atom's O 1s binding energy, in eV, with the defect in charge +2", "methods_and_checks": ["XPS binding energies by ΔSCF in VASP 6.6.1, with plane waves to 420 eV and PAW potentials, in the screened hybrid HSE06, the meta-GGA r²SCAN and the GGA PBEsol, each self-consistent. A binding energy is the total energy with one core electron taken from one atom, less the ground state's, with the atoms held. The valence electrons relax about the hole. The hole is spherical and has no spin, and the other core electrons are frozen, so there are no multiplets, spin–orbit splittings, satellites or widths. The structures were relaxed beforehand in our DFT code's HSE06. The runs have the one k-point (¼, ¼, ¼). The electron leaves the cell, and the hole's periodic images are removed by this study's own solution of Komsa and Pasquarello's model, with the layers' calculated optical permittivities. That leaves a lone hole at its nearest interface, with the thick layer on each side going on for ever, and with any layer of under 8.5 Å between them as it is. No layer has free carriers. The defect has the lowest form that a search found near its site, from starts that were built by rule or proposed by learned potentials. It's named as it was built, and its bonds show what it became. Only a few of the added and near atoms have a hole. Most near ones were picked for a bond to an added atom or for the largest change of their potential in our DFT code, so they aren't typical. Each charge has the spin that a search for lower electronic states found in our DFT code, and keeps it with the hole. Of the charges that stayed at the defect, those given are up to three that HSE06 has lowest as the Fermi level crosses the gap of orthorhombic Hf₀.₅Zr₀.₅O₂, with the one at its top, and the neutral one of a bare O vacancy. None under −4 was tried, and those over +4 only for some impurities and added protons. The defect's own images are removed by that model too, with static permittivities, and its cell is lined up with the clean stack at the far atoms. Each binding energy is calculated as a difference from the same line in a gas, and put on an absolute scale by the measured O 1s at 539.9 eV in H₂O (as given in Huang, J. Chem. Theory Comput., 20, 7990, 2024). A shift uses no measured value. The valence edge of orthorhombic Hf₀.₅Zr₀.₅O₂ is its bulk's, at the layer's middle in the clean stack, in each functional's own bands, and a crystal's includes spin–orbit coupling. Its distance from this cell's last filled level is our DFT code's, with r²SCAN's for PBEsol. A measurement from the Fermi level is higher by that level's height over the edge. Against measurements, this study's HSE06 values (r²SCAN's at metals) were off on average by 0.32 eV (28.4%) in 55 shifts of atoms at interfaces or defects (with the right sign in 50 of the 51 of 0.3 eV or more), 0.33 eV (12.1%) in 16 shifts between layers (with the right sign in 16 of the 16 of 0.3 eV or more) and 0.42 eV (42% of a typical shift of 1 eV) in 38 lines counted from another element's or from a metal's Fermi level. Our marks are 25% with nine right signs in ten for each of the first two groups, and 0.5 eV for the third. By those, the first misses. Without GeO₂'s values, whose miss led us to change Ge's PAW file, the first group was 0.29 eV (26.6%) off, and the first misses. 49 more measured values have no calculated one. A measured peak's assignment to a bonding is itself often inferred, and some were measured on another shell, as Ga's and Ge's 3d. Of the shifts in the first two groups, O's 12 were 0.50 eV (32.1%) off. As a test of the frozen core, HSE06's shifts between gas molecules were set against all-electron ΔSCF in PySCF: O 1s was, on average over 15 shifts, 0.02 eV (1%) off. Each value is one atom's, in one small model, and atoms of one bonding differ by a few tenths of an eV in a glass. The core is frozen but for the hole."], "members": [{"member": "a vacancy of O, with 2 Al in place of Hf and Zr beside it (built at O233, Hf46 and Zr44), 1.2 Å into the orthorhombic Hf₀.₅Zr₀.₅O₂ from interface 1: O243, bonded to the added Al, with bonds to one Al, one O and one Zr", "note": "With the defect in charge +2, some of its carriers may lie in one of the stack's own traps, and not on the defect.", "HSE06": 3.64, "r²SCAN": 3.43}, {"member": "a vacancy of O, with 2 F (built at O233), 0.3 Å into the orthorhombic Hf₀.₅Zr₀.₅O₂ from interface 1: O121, 2.5 Å from the defect's centre, with bonds to two Hf, one O and one Zr", "note": "With the defect in charge +2, the defect has rebonded, and left the site at which it was built; some of its carriers may lie in one of the stack's own traps, and not on the defect.", "HSE06": 3.41, "r²SCAN": 3.31, "PBEsol": 3.22}, {"member": "a vacancy of O, with 2 H (built at O233), 0.7 Å into the amorphous SiO₂ from interface 1: O250, 3.6 Å from the defect's centre, with bonds to one Hf, one Si and one Zr", "note": "With the defect in charge +2, 6 bonds beyond the defect's own atoms have formed or broken, so the changes include a rearrangement of the stack."}]}, {"quantity": "the change that the defect makes in an atom's Si 2p binding energy, in eV, with the defect in charge +2", "methods_and_checks": ["XPS binding energies by ΔSCF in VASP 6.6.1, with plane waves to 420 eV and PAW potentials, in the screened hybrid HSE06, the meta-GGA r²SCAN and the GGA PBEsol, each self-consistent. A binding energy is the total energy with one core electron taken from one atom, less the ground state's, with the atoms held. The valence electrons relax about the hole. The hole is spherical and has no spin, and the other core electrons are frozen, so there are no multiplets, spin–orbit splittings, satellites or widths. The structures were relaxed beforehand in our DFT code's HSE06. The runs have the one k-point (¼, ¼, ¼). The electron leaves the cell, and the hole's periodic images are removed by this study's own solution of Komsa and Pasquarello's model, with the layers' calculated optical permittivities. That leaves a lone hole at its nearest interface, with the thick layer on each side going on for ever, and with any layer of under 8.5 Å between them as it is. No layer has free carriers. The defect has the lowest form that a search found near its site, from starts that were built by rule or proposed by learned potentials. It's named as it was built, and its bonds show what it became. Only a few of the added and near atoms have a hole. Most near ones were picked for a bond to an added atom or for the largest change of their potential in our DFT code, so they aren't typical. Each charge has the spin that a search for lower electronic states found in our DFT code, and keeps it with the hole. Of the charges that stayed at the defect, those given are up to three that HSE06 has lowest as the Fermi level crosses the gap of orthorhombic Hf₀.₅Zr₀.₅O₂, with the one at its top, and the neutral one of a bare O vacancy. None under −4 was tried, and those over +4 only for some impurities and added protons. The defect's own images are removed by that model too, with static permittivities, and its cell is lined up with the clean stack at the far atoms. Each binding energy is calculated as a difference from the same line in a gas, and put on an absolute scale by the measured Si 2p at 107.3 eV in SiH₄ (as given in Ozaki, arXiv:1607.05544, 2016). A shift uses no measured value. The valence edge of orthorhombic Hf₀.₅Zr₀.₅O₂ is its bulk's, at the layer's middle in the clean stack, in each functional's own bands, and a crystal's includes spin–orbit coupling. Its distance from this cell's last filled level is our DFT code's, with r²SCAN's for PBEsol. A measurement from the Fermi level is higher by that level's height over the edge. Against measurements, this study's HSE06 values (r²SCAN's at metals) were off on average by 0.32 eV (28.4%) in 55 shifts of atoms at interfaces or defects (with the right sign in 50 of the 51 of 0.3 eV or more), 0.33 eV (12.1%) in 16 shifts between layers (with the right sign in 16 of the 16 of 0.3 eV or more) and 0.42 eV (42% of a typical shift of 1 eV) in 38 lines counted from another element's or from a metal's Fermi level. Our marks are 25% with nine right signs in ten for each of the first two groups, and 0.5 eV for the third. By those, the first misses. Without GeO₂'s values, whose miss led us to change Ge's PAW file, the first group was 0.29 eV (26.6%) off, and the first misses. 49 more measured values have no calculated one. A measured peak's assignment to a bonding is itself often inferred, and some were measured on another shell, as Ga's and Ge's 3d. Of the shifts in the first two groups, Si's 36 were 0.20 eV (10.8%) off. As a test of the frozen core, HSE06's shifts between gas molecules were set against all-electron ΔSCF in PySCF: Si 2p was, on average over 5 shifts, 0.26 eV (12%) too large. Each value is one atom's, in one small model, and atoms of one bonding differ by a few tenths of an eV in a glass. The core is frozen but for the hole."], "members": [{"member": "a vacancy of O, with 2 Al in place of Hf and Zr beside it (built at O233, Hf46 and Zr44), 1.2 Å into the orthorhombic Hf₀.₅Zr₀.₅O₂ from interface 1: Si169, 3.5 Å from the defect's centre, with bonds to four O", "note": "With the defect in charge +2, some of its carriers may lie in one of the stack's own traps, and not on the defect.", "HSE06": 0.65, "r²SCAN": 0.64, "PBEsol": 0.59}, {"member": "a vacancy of O, with 2 H (built at O233), 0.7 Å into the amorphous SiO₂ from interface 1: Si169, 1.0 Å from the defect's centre, with bonds to four O", "note": "With the defect in charge +2, 6 bonds beyond the defect's own atoms have formed or broken, so the changes include a rearrangement of the stack."}]}, {"quantity": "the change that the defect makes in an atom's Hf 4f binding energy, in eV, with the defect in charge +2", "methods_and_checks": ["XPS binding energies by ΔSCF in VASP 6.6.1, with plane waves to 420 eV and PAW potentials, in the screened hybrid HSE06, the meta-GGA r²SCAN and the GGA PBEsol, each self-consistent. A binding energy is the total energy with one core electron taken from one atom, less the ground state's, with the atoms held. The valence electrons relax about the hole. The hole is spherical and has no spin, and the other core electrons are frozen, so there are no multiplets, spin–orbit splittings, satellites or widths. The structures were relaxed beforehand in our DFT code's HSE06. The runs have the one k-point (¼, ¼, ¼). The electron leaves the cell, and the hole's periodic images are removed by this study's own solution of Komsa and Pasquarello's model, with the layers' calculated optical permittivities. That leaves a lone hole at its nearest interface, with the thick layer on each side going on for ever, and with any layer of under 8.5 Å between them as it is. No layer has free carriers. The defect has the lowest form that a search found near its site, from starts that were built by rule or proposed by learned potentials. It's named as it was built, and its bonds show what it became. Only a few of the added and near atoms have a hole. Most near ones were picked for a bond to an added atom or for the largest change of their potential in our DFT code, so they aren't typical. Each charge has the spin that a search for lower electronic states found in our DFT code, and keeps it with the hole. Of the charges that stayed at the defect, those given are up to three that HSE06 has lowest as the Fermi level crosses the gap of orthorhombic Hf₀.₅Zr₀.₅O₂, with the one at its top, and the neutral one of a bare O vacancy. None under −4 was tried, and those over +4 only for some impurities and added protons. The defect's own images are removed by that model too, with static permittivities, and its cell is lined up with the clean stack at the far atoms. Each binding energy is calculated as a difference from the same line in a gas. A shift uses no measured value. The valence edge of orthorhombic Hf₀.₅Zr₀.₅O₂ is its bulk's, at the layer's middle in the clean stack, in each functional's own bands, and a crystal's includes spin–orbit coupling. Its distance from this cell's last filled level is our DFT code's, with r²SCAN's for PBEsol. A measurement from the Fermi level is higher by that level's height over the edge. Against measurements, this study's HSE06 values (r²SCAN's at metals) were off on average by 0.32 eV (28.4%) in 55 shifts of atoms at interfaces or defects (with the right sign in 50 of the 51 of 0.3 eV or more), 0.33 eV (12.1%) in 16 shifts between layers (with the right sign in 16 of the 16 of 0.3 eV or more) and 0.42 eV (42% of a typical shift of 1 eV) in 38 lines counted from another element's or from a metal's Fermi level. Our marks are 25% with nine right signs in ten for each of the first two groups, and 0.5 eV for the third. By those, the first misses. Without GeO₂'s values, whose miss led us to change Ge's PAW file, the first group was 0.29 eV (26.6%) off, and the first misses. 49 more measured values have no calculated one. A measured peak's assignment to a bonding is itself often inferred, and some were measured on another shell, as Ga's and Ge's 3d. As a test of the frozen core, HSE06's shifts between gas molecules were set against all-electron ΔSCF in PySCF: Hf 4f was, on average over 3 shifts, 0.29 eV (21%) too large. Each value is one atom's, in one small model, and atoms of one bonding differ by a few tenths of an eV in a glass. The core is frozen but for the hole."], "members": [{"member": "a vacancy of O, with 2 F (built at O233), 0.3 Å into the orthorhombic Hf₀.₅Zr₀.₅O₂ from interface 1: Hf46, bonded to the added F, with bonds to six O and two F", "note": "With the defect in charge +2, the defect has rebonded, and left the site at which it was built; some of its carriers may lie in one of the stack's own traps, and not on the defect.", "HSE06": 1.51, "r²SCAN": 1.42, "PBEsol": 1.3}, {"member": "a vacancy of O, with 2 H (built at O233), 0.7 Å into the amorphous SiO₂ from interface 1: Hf46, bonded to the added H, with bonds to six O and one H", "note": "With the defect in charge +2, 6 bonds beyond the defect's own atoms have formed or broken, so the changes include a rearrangement of the stack."}]}, {"quantity": "the added atom's F 1s binding energy from the valence edge of orthorhombic Hf₀.₅Zr₀.₅O₂, in eV, with the defect in charge +1", "methods_and_checks": ["XPS binding energies by ΔSCF in VASP 6.6.1, with plane waves to 420 eV and PAW potentials, in the screened hybrid HSE06, the meta-GGA r²SCAN and the GGA PBEsol, each self-consistent. A binding energy is the total energy with one core electron taken from one atom, less the ground state's, with the atoms held. The valence electrons relax about the hole. The hole is spherical and has no spin, and the other core electrons are frozen, so there are no multiplets, spin–orbit splittings, satellites or widths. The structures were relaxed beforehand in our DFT code's HSE06. The runs have the one k-point (¼, ¼, ¼). The electron leaves the cell, and the hole's periodic images are removed by this study's own solution of Komsa and Pasquarello's model, with the layers' calculated optical permittivities. That leaves a lone hole at its nearest interface, with the thick layer on each side going on for ever, and with any layer of under 8.5 Å between them as it is. No layer has free carriers. The defect has the lowest form that a search found near its site, from starts that were built by rule or proposed by learned potentials. It's named as it was built, and its bonds show what it became. Only a few of the added and near atoms have a hole. Most near ones were picked for a bond to an added atom or for the largest change of their potential in our DFT code, so they aren't typical. Each charge has the spin that a search for lower electronic states found in our DFT code, and keeps it with the hole. Of the charges that stayed at the defect, those given are up to three that HSE06 has lowest as the Fermi level crosses the gap of orthorhombic Hf₀.₅Zr₀.₅O₂, with the one at its top, and the neutral one of a bare O vacancy. None under −4 was tried, and those over +4 only for some impurities and added protons. The defect's own images are removed by that model too, with static permittivities, and its cell is lined up with the clean stack at the far atoms. Each binding energy is calculated as a difference from the same line in a gas, and put on an absolute scale by the measured F 1s at 694.23 eV in HF (as given in Huang, J. Chem. Theory Comput., 20, 7990, 2024). A shift uses no measured value. The valence edge of orthorhombic Hf₀.₅Zr₀.₅O₂ is its bulk's, at the layer's middle in the clean stack, in each functional's own bands, and a crystal's includes spin–orbit coupling. Its distance from this cell's last filled level is our DFT code's, with r²SCAN's for PBEsol. A measurement from the Fermi level is higher by that level's height over the edge. Against measurements, this study's HSE06 values (r²SCAN's at metals) were off on average by 0.32 eV (28.4%) in 55 shifts of atoms at interfaces or defects (with the right sign in 50 of the 51 of 0.3 eV or more), 0.33 eV (12.1%) in 16 shifts between layers (with the right sign in 16 of the 16 of 0.3 eV or more) and 0.42 eV (42% of a typical shift of 1 eV) in 38 lines counted from another element's or from a metal's Fermi level. Our marks are 25% with nine right signs in ten for each of the first two groups, and 0.5 eV for the third. By those, the first misses. Without GeO₂'s values, whose miss led us to change Ge's PAW file, the first group was 0.29 eV (26.6%) off, and the first misses. 49 more measured values have no calculated one. A measured peak's assignment to a bonding is itself often inferred, and some were measured on another shell, as Ga's and Ge's 3d. As a test of the frozen core, HSE06's shifts between gas molecules were set against all-electron ΔSCF in PySCF: F 1s was, on average over 9 shifts, 0.05 eV (3%) off, mostly too large. Each value is one atom's, in one small model, and atoms of one bonding differ by a few tenths of an eV in a glass. The core is frozen but for the hole."], "members": [{"member": "a vacancy of O, with 2 F (built at O233), at interface 1: F262, added, with bonds to one Hf and one Zr", "HSE06": 682.55, "r²SCAN": 683.3}, {"member": "a vacancy of O, with 2 F (built at O233), at interface 1: F263, added, with bonds to one Hf", "HSE06": 680.43}, {"member": "a vacancy of O, with F (built at O233), 0.4 Å into the orthorhombic Hf₀.₅Zr₀.₅O₂ from interface 1: F262, added, with bonds to one Hf and one Zr", "HSE06": 682.4, "r²SCAN": 683.16, "PBEsol": 683.37}], "agreement": {"margin": 0.1, "all methods": {"on_each_member's_sign": {"agree": 2, "disagree": 0}, "on_each_pair's_order": {"agree": 1, "disagree": 0}}, "r²SCAN against HSE06": {"on_each_member's_sign": {"agree": 2, "disagree": 0}, "on_each_pair's_order": {"agree": 1, "disagree": 0}, "mean_difference": 0.755, "mean_absolute_difference_as_percent_of_the_mean_size": 0.1, "mean_absolute_difference_in_changes_between_members_as_percent_of_their_mean_size": 6.7}}}, {"quantity": "the change that the defect makes in an atom's Hf 4f binding energy, in eV, with the defect in charge +1", "methods_and_checks": ["XPS binding energies by ΔSCF in VASP 6.6.1, with plane waves to 420 eV and PAW potentials, in the screened hybrid HSE06, the meta-GGA r²SCAN and the GGA PBEsol, each self-consistent. A binding energy is the total energy with one core electron taken from one atom, less the ground state's, with the atoms held. The valence electrons relax about the hole. The hole is spherical and has no spin, and the other core electrons are frozen, so there are no multiplets, spin–orbit splittings, satellites or widths. The structures were relaxed beforehand in our DFT code's HSE06. The runs have the one k-point (¼, ¼, ¼). The electron leaves the cell, and the hole's periodic images are removed by this study's own solution of Komsa and Pasquarello's model, with the layers' calculated optical permittivities. That leaves a lone hole at its nearest interface, with the thick layer on each side going on for ever, and with any layer of under 8.5 Å between them as it is. No layer has free carriers. The defect has the lowest form that a search found near its site, from starts that were built by rule or proposed by learned potentials. It's named as it was built, and its bonds show what it became. Only a few of the added and near atoms have a hole. Most near ones were picked for a bond to an added atom or for the largest change of their potential in our DFT code, so they aren't typical. Each charge has the spin that a search for lower electronic states found in our DFT code, and keeps it with the hole. Of the charges that stayed at the defect, those given are up to three that HSE06 has lowest as the Fermi level crosses the gap of orthorhombic Hf₀.₅Zr₀.₅O₂, with the one at its top, and the neutral one of a bare O vacancy. None under −4 was tried, and those over +4 only for some impurities and added protons. The defect's own images are removed by that model too, with static permittivities, and its cell is lined up with the clean stack at the far atoms. Each binding energy is calculated as a difference from the same line in a gas. A shift uses no measured value. The valence edge of orthorhombic Hf₀.₅Zr₀.₅O₂ is its bulk's, at the layer's middle in the clean stack, in each functional's own bands, and a crystal's includes spin–orbit coupling. Its distance from this cell's last filled level is our DFT code's, with r²SCAN's for PBEsol. A measurement from the Fermi level is higher by that level's height over the edge. Against measurements, this study's HSE06 values (r²SCAN's at metals) were off on average by 0.32 eV (28.4%) in 55 shifts of atoms at interfaces or defects (with the right sign in 50 of the 51 of 0.3 eV or more), 0.33 eV (12.1%) in 16 shifts between layers (with the right sign in 16 of the 16 of 0.3 eV or more) and 0.42 eV (42% of a typical shift of 1 eV) in 38 lines counted from another element's or from a metal's Fermi level. Our marks are 25% with nine right signs in ten for each of the first two groups, and 0.5 eV for the third. By those, the first misses. Without GeO₂'s values, whose miss led us to change Ge's PAW file, the first group was 0.29 eV (26.6%) off, and the first misses. 49 more measured values have no calculated one. A measured peak's assignment to a bonding is itself often inferred, and some were measured on another shell, as Ga's and Ge's 3d. As a test of the frozen core, HSE06's shifts between gas molecules were set against all-electron ΔSCF in PySCF: Hf 4f was, on average over 3 shifts, 0.29 eV (21%) too large. Each value is one atom's, in one small model, and atoms of one bonding differ by a few tenths of an eV in a glass. The core is frozen but for the hole."], "members": [{"member": "a vacancy of O, with 2 F (built at O233), at interface 1: Hf46, bonded to the added F, with bonds to five O and two F", "HSE06": 0.38}, {"member": "a vacancy of O, with H (built at O233), 0.4 Å into the orthorhombic Hf₀.₅Zr₀.₅O₂ from interface 1: Hf46, bonded to the added H, with bonds to six O and one H", "note": "With the defect in charge +1, 5 bonds beyond the defect's own atoms have formed or broken, so the changes include a rearrangement of the stack.", "HSE06": 0.08, "r²SCAN": 0.06, "PBEsol": 0.05}]}, {"quantity": "the change that the defect makes in an atom's Hf 4f binding energy, in eV, with the defect in charge 0", "methods_and_checks": ["XPS binding energies by ΔSCF in VASP 6.6.1, with plane waves to 420 eV and PAW potentials, in the screened hybrid HSE06, the meta-GGA r²SCAN and the GGA PBEsol, each self-consistent. A binding energy is the total energy with one core electron taken from one atom, less the ground state's, with the atoms held. The valence electrons relax about the hole. The hole is spherical and has no spin, and the other core electrons are frozen, so there are no multiplets, spin–orbit splittings, satellites or widths. The structures were relaxed beforehand in our DFT code's HSE06. The runs have the one k-point (¼, ¼, ¼). The electron leaves the cell, and the hole's periodic images are removed by this study's own solution of Komsa and Pasquarello's model, with the layers' calculated optical permittivities. That leaves a lone hole at its nearest interface, with the thick layer on each side going on for ever, and with any layer of under 8.5 Å between them as it is. No layer has free carriers. The defect has the lowest form that a search found near its site, from starts that were built by rule or proposed by learned potentials. It's named as it was built, and its bonds show what it became. Only a few of the added and near atoms have a hole. Most near ones were picked for a bond to an added atom or for the largest change of their potential in our DFT code, so they aren't typical. Each charge has the spin that a search for lower electronic states found in our DFT code, and keeps it with the hole. Of the charges that stayed at the defect, those given are up to three that HSE06 has lowest as the Fermi level crosses the gap of orthorhombic Hf₀.₅Zr₀.₅O₂, with the one at its top, and the neutral one of a bare O vacancy. None under −4 was tried, and those over +4 only for some impurities and added protons. The defect's own images are removed by that model too, with static permittivities, and its cell is lined up with the clean stack at the far atoms. Each binding energy is calculated as a difference from the same line in a gas. A shift uses no measured value. The valence edge of orthorhombic Hf₀.₅Zr₀.₅O₂ is its bulk's, at the layer's middle in the clean stack, in each functional's own bands, and a crystal's includes spin–orbit coupling. Its distance from this cell's last filled level is our DFT code's, with r²SCAN's for PBEsol. A measurement from the Fermi level is higher by that level's height over the edge. Against measurements, this study's HSE06 values (r²SCAN's at metals) were off on average by 0.32 eV (28.4%) in 55 shifts of atoms at interfaces or defects (with the right sign in 50 of the 51 of 0.3 eV or more), 0.33 eV (12.1%) in 16 shifts between layers (with the right sign in 16 of the 16 of 0.3 eV or more) and 0.42 eV (42% of a typical shift of 1 eV) in 38 lines counted from another element's or from a metal's Fermi level. Our marks are 25% with nine right signs in ten for each of the first two groups, and 0.5 eV for the third. By those, the first misses. Without GeO₂'s values, whose miss led us to change Ge's PAW file, the first group was 0.29 eV (26.6%) off, and the first misses. 49 more measured values have no calculated one. A measured peak's assignment to a bonding is itself often inferred, and some were measured on another shell, as Ga's and Ge's 3d. As a test of the frozen core, HSE06's shifts between gas molecules were set against all-electron ΔSCF in PySCF: Hf 4f was, on average over 3 shifts, 0.29 eV (21%) too large. Each value is one atom's, in one small model, and atoms of one bonding differ by a few tenths of an eV in a glass. The core is frozen but for the hole."], "members": [{"member": "a vacancy of O, with 2 F (built at O233), at interface 1: Hf46, bonded to the added F, with bonds to four O and two F", "HSE06": -0.04, "r²SCAN": -0.05, "PBEsol": -0.06}, {"member": "a vacancy of O, with 2 H (built at O233), 0.3 Å into the amorphous SiO₂ from interface 1: Hf46, bonded to the added H, with bonds to six O and one H", "note": "With the defect in charge 0, Si169 lies 1.4 Å from its own site in the clean stack.", "HSE06": -0.19, "r²SCAN": -0.19, "PBEsol": -0.18}], "agreement": {"margin": 0.1, "all methods": {"on_each_member's_sign": {"agree": 1, "disagree": 0, "too_close_to_tell": 1}, "on_each_pair's_order": {"agree": 1, "disagree": 0}}, "r²SCAN against HSE06": {"on_each_member's_sign": {"agree": 1, "disagree": 0, "too_close_to_tell": 1}, "on_each_pair's_order": {"agree": 1, "disagree": 0}, "mean_difference": -0.005, "mean_absolute_difference_as_percent_of_the_mean_size": 4.3, "mean_absolute_difference_in_changes_between_members_as_percent_of_their_mean_size": 6.7}, "PBEsol against HSE06": {"on_each_member's_sign": {"agree": 1, "disagree": 0, "too_close_to_tell": 1}, "on_each_pair's_order": {"agree": 1, "disagree": 0}, "mean_difference": -0.005, "mean_absolute_difference_as_percent_of_the_mean_size": 13.0, "mean_absolute_difference_in_changes_between_members_as_percent_of_their_mean_size": 20.0}}}, {"quantity": "the change that the defect makes in an atom's O 1s binding energy, in eV, with the defect in charge +1", "methods_and_checks": ["XPS binding energies by ΔSCF in VASP 6.6.1, with plane waves to 420 eV and PAW potentials, in the screened hybrid HSE06, the meta-GGA r²SCAN and the GGA PBEsol, each self-consistent. A binding energy is the total energy with one core electron taken from one atom, less the ground state's, with the atoms held. The valence electrons relax about the hole. The hole is spherical and has no spin, and the other core electrons are frozen, so there are no multiplets, spin–orbit splittings, satellites or widths. The structures were relaxed beforehand in our DFT code's HSE06. The runs have the one k-point (¼, ¼, ¼). The electron leaves the cell, and the hole's periodic images are removed by this study's own solution of Komsa and Pasquarello's model, with the layers' calculated optical permittivities. That leaves a lone hole at its nearest interface, with the thick layer on each side going on for ever, and with any layer of under 8.5 Å between them as it is. No layer has free carriers. The defect has the lowest form that a search found near its site, from starts that were built by rule or proposed by learned potentials. It's named as it was built, and its bonds show what it became. Only a few of the added and near atoms have a hole. Most near ones were picked for a bond to an added atom or for the largest change of their potential in our DFT code, so they aren't typical. Each charge has the spin that a search for lower electronic states found in our DFT code, and keeps it with the hole. Of the charges that stayed at the defect, those given are up to three that HSE06 has lowest as the Fermi level crosses the gap of orthorhombic Hf₀.₅Zr₀.₅O₂, with the one at its top, and the neutral one of a bare O vacancy. None under −4 was tried, and those over +4 only for some impurities and added protons. The defect's own images are removed by that model too, with static permittivities, and its cell is lined up with the clean stack at the far atoms. Each binding energy is calculated as a difference from the same line in a gas, and put on an absolute scale by the measured O 1s at 539.9 eV in H₂O (as given in Huang, J. Chem. Theory Comput., 20, 7990, 2024). A shift uses no measured value. The valence edge of orthorhombic Hf₀.₅Zr₀.₅O₂ is its bulk's, at the layer's middle in the clean stack, in each functional's own bands, and a crystal's includes spin–orbit coupling. Its distance from this cell's last filled level is our DFT code's, with r²SCAN's for PBEsol. A measurement from the Fermi level is higher by that level's height over the edge. Against measurements, this study's HSE06 values (r²SCAN's at metals) were off on average by 0.32 eV (28.4%) in 55 shifts of atoms at interfaces or defects (with the right sign in 50 of the 51 of 0.3 eV or more), 0.33 eV (12.1%) in 16 shifts between layers (with the right sign in 16 of the 16 of 0.3 eV or more) and 0.42 eV (42% of a typical shift of 1 eV) in 38 lines counted from another element's or from a metal's Fermi level. Our marks are 25% with nine right signs in ten for each of the first two groups, and 0.5 eV for the third. By those, the first misses. Without GeO₂'s values, whose miss led us to change Ge's PAW file, the first group was 0.29 eV (26.6%) off, and the first misses. 49 more measured values have no calculated one. A measured peak's assignment to a bonding is itself often inferred, and some were measured on another shell, as Ga's and Ge's 3d. Of the shifts in the first two groups, O's 12 were 0.50 eV (32.1%) off. As a test of the frozen core, HSE06's shifts between gas molecules were set against all-electron ΔSCF in PySCF: O 1s was, on average over 15 shifts, 0.02 eV (1%) off. Each value is one atom's, in one small model, and atoms of one bonding differ by a few tenths of an eV in a glass. The core is frozen but for the hole."], "members": [{"member": "a vacancy of O, with 2 F (built at O233), at interface 1: O121, 2.8 Å from the defect's centre, with bonds to two Hf and one Zr", "HSE06": 0.22, "r²SCAN": 0.19}, {"member": "a vacancy of O, with Cl (built at O233), 0.1 Å into the amorphous SiO₂ from interface 1: O242, 2.8 Å from the defect's centre, with bonds to two Si, one Hf and one Zr", "HSE06": -0.15, "r²SCAN": -0.16, "PBEsol": -0.17}, {"member": "a vacancy of O, with F (built at O233), 0.4 Å into the orthorhombic Hf₀.₅Zr₀.₅O₂ from interface 1: O119, 3.2 Å from the defect's centre, with bonds to two Hf and two Zr", "PBEsol": 0.55}, {"member": "a vacancy of O, with H (built at O233), 0.4 Å into the orthorhombic Hf₀.₅Zr₀.₅O₂ from interface 1: O199, 6.6 Å from the defect's centre, with bonds to one Hf and one Si", "note": "With the defect in charge +1, 5 bonds beyond the defect's own atoms have formed or broken, so the changes include a rearrangement of the stack.", "HSE06": 0.12, "r²SCAN": 0.11, "PBEsol": 0.09}]}, {"quantity": "the change that the defect makes in an atom's O 1s binding energy, in eV, with the defect in charge −1", "methods_and_checks": ["XPS binding energies by ΔSCF in VASP 6.6.1, with plane waves to 420 eV and PAW potentials, in the screened hybrid HSE06, the meta-GGA r²SCAN and the GGA PBEsol, each self-consistent. A binding energy is the total energy with one core electron taken from one atom, less the ground state's, with the atoms held. The valence electrons relax about the hole. The hole is spherical and has no spin, and the other core electrons are frozen, so there are no multiplets, spin–orbit splittings, satellites or widths. The structures were relaxed beforehand in our DFT code's HSE06. The runs have the one k-point (¼, ¼, ¼). The electron leaves the cell, and the hole's periodic images are removed by this study's own solution of Komsa and Pasquarello's model, with the layers' calculated optical permittivities. That leaves a lone hole at its nearest interface, with the thick layer on each side going on for ever, and with any layer of under 8.5 Å between them as it is. No layer has free carriers. The defect has the lowest form that a search found near its site, from starts that were built by rule or proposed by learned potentials. It's named as it was built, and its bonds show what it became. Only a few of the added and near atoms have a hole. Most near ones were picked for a bond to an added atom or for the largest change of their potential in our DFT code, so they aren't typical. Each charge has the spin that a search for lower electronic states found in our DFT code, and keeps it with the hole. Of the charges that stayed at the defect, those given are up to three that HSE06 has lowest as the Fermi level crosses the gap of orthorhombic Hf₀.₅Zr₀.₅O₂, with the one at its top, and the neutral one of a bare O vacancy. None under −4 was tried, and those over +4 only for some impurities and added protons. The defect's own images are removed by that model too, with static permittivities, and its cell is lined up with the clean stack at the far atoms. Each binding energy is calculated as a difference from the same line in a gas, and put on an absolute scale by the measured O 1s at 539.9 eV in H₂O (as given in Huang, J. Chem. Theory Comput., 20, 7990, 2024). A shift uses no measured value. The valence edge of orthorhombic Hf₀.₅Zr₀.₅O₂ is its bulk's, at the layer's middle in the clean stack, in each functional's own bands, and a crystal's includes spin–orbit coupling. Its distance from this cell's last filled level is our DFT code's, with r²SCAN's for PBEsol. A measurement from the Fermi level is higher by that level's height over the edge. Against measurements, this study's HSE06 values (r²SCAN's at metals) were off on average by 0.32 eV (28.4%) in 55 shifts of atoms at interfaces or defects (with the right sign in 50 of the 51 of 0.3 eV or more), 0.33 eV (12.1%) in 16 shifts between layers (with the right sign in 16 of the 16 of 0.3 eV or more) and 0.42 eV (42% of a typical shift of 1 eV) in 38 lines counted from another element's or from a metal's Fermi level. Our marks are 25% with nine right signs in ten for each of the first two groups, and 0.5 eV for the third. By those, the first misses. Without GeO₂'s values, whose miss led us to change Ge's PAW file, the first group was 0.29 eV (26.6%) off, and the first misses. 49 more measured values have no calculated one. A measured peak's assignment to a bonding is itself often inferred, and some were measured on another shell, as Ga's and Ge's 3d. Of the shifts in the first two groups, O's 12 were 0.50 eV (32.1%) off. As a test of the frozen core, HSE06's shifts between gas molecules were set against all-electron ΔSCF in PySCF: O 1s was, on average over 15 shifts, 0.02 eV (1%) off. Each value is one atom's, in one small model, and atoms of one bonding differ by a few tenths of an eV in a glass. The core is frozen but for the hole."], "members": [{"member": "a vacancy of O, with Cl (built at O233), 0.1 Å into the amorphous SiO₂ from interface 1: O242, 2.9 Å from the defect's centre, with bonds to one Hf, one Si and one Zr", "note": "With the defect in charge −1, Si169 lies 1.8 Å from its own site in the clean stack; 6 bonds beyond the defect's own atoms have formed or broken, so the changes include a rearrangement of the stack.", "HSE06": -2.2, "r²SCAN": -2.18, "PBEsol": -2.07}, {"member": "a vacancy of O, with H (built at O233), 0.3 Å into the amorphous SiO₂ from interface 1: O199, 5.4 Å from the defect's centre, with bonds to one Hf and one Si", "note": "With the defect in charge −1, H262 lies 2.0 Å from the site of O233, on which it was put.", "HSE06": -0.19, "r²SCAN": -0.18, "PBEsol": -0.16}, {"member": "a vacancy of O, with N (built at O233), 0.3 Å into the orthorhombic Hf₀.₅Zr₀.₅O₂ from interface 1: O225, 2.6 Å from the defect's centre, with bonds to one Hf, one Si and one Zr", "HSE06": -0.35, "r²SCAN": -0.33, "PBEsol": -0.3}], "agreement": {"margin": 0.1, "all methods": {"on_each_member's_sign": {"agree": 3, "disagree": 0}, "on_each_pair's_order": {"agree": 3, "disagree": 0}}, "r²SCAN against HSE06": {"on_each_member's_sign": {"agree": 3, "disagree": 0}, "on_each_pair's_order": {"agree": 3, "disagree": 0}, "mean_difference": 0.0167, "mean_absolute_difference_as_percent_of_the_mean_size": 1.8, "mean_absolute_difference_in_changes_between_members_as_percent_of_their_mean_size": 0.5}, "PBEsol against HSE06": {"on_each_member's_sign": {"agree": 3, "disagree": 0}, "on_each_pair's_order": {"agree": 3, "disagree": 0}, "mean_difference": 0.07, "mean_absolute_difference_as_percent_of_the_mean_size": 7.7, "mean_absolute_difference_in_changes_between_members_as_percent_of_their_mean_size": 5.0}}}, {"quantity": "the change that the defect makes in an atom's Si 2p binding energy, in eV, with the defect in charge +1", "methods_and_checks": ["XPS binding energies by ΔSCF in VASP 6.6.1, with plane waves to 420 eV and PAW potentials, in the screened hybrid HSE06, the meta-GGA r²SCAN and the GGA PBEsol, each self-consistent. A binding energy is the total energy with one core electron taken from one atom, less the ground state's, with the atoms held. The valence electrons relax about the hole. The hole is spherical and has no spin, and the other core electrons are frozen, so there are no multiplets, spin–orbit splittings, satellites or widths. The structures were relaxed beforehand in our DFT code's HSE06. The runs have the one k-point (¼, ¼, ¼). The electron leaves the cell, and the hole's periodic images are removed by this study's own solution of Komsa and Pasquarello's model, with the layers' calculated optical permittivities. That leaves a lone hole at its nearest interface, with the thick layer on each side going on for ever, and with any layer of under 8.5 Å between them as it is. No layer has free carriers. The defect has the lowest form that a search found near its site, from starts that were built by rule or proposed by learned potentials. It's named as it was built, and its bonds show what it became. Only a few of the added and near atoms have a hole. Most near ones were picked for a bond to an added atom or for the largest change of their potential in our DFT code, so they aren't typical. Each charge has the spin that a search for lower electronic states found in our DFT code, and keeps it with the hole. Of the charges that stayed at the defect, those given are up to three that HSE06 has lowest as the Fermi level crosses the gap of orthorhombic Hf₀.₅Zr₀.₅O₂, with the one at its top, and the neutral one of a bare O vacancy. None under −4 was tried, and those over +4 only for some impurities and added protons. The defect's own images are removed by that model too, with static permittivities, and its cell is lined up with the clean stack at the far atoms. Each binding energy is calculated as a difference from the same line in a gas, and put on an absolute scale by the measured Si 2p at 107.3 eV in SiH₄ (as given in Ozaki, arXiv:1607.05544, 2016). A shift uses no measured value. The valence edge of orthorhombic Hf₀.₅Zr₀.₅O₂ is its bulk's, at the layer's middle in the clean stack, in each functional's own bands, and a crystal's includes spin–orbit coupling. Its distance from this cell's last filled level is our DFT code's, with r²SCAN's for PBEsol. A measurement from the Fermi level is higher by that level's height over the edge. Against measurements, this study's HSE06 values (r²SCAN's at metals) were off on average by 0.32 eV (28.4%) in 55 shifts of atoms at interfaces or defects (with the right sign in 50 of the 51 of 0.3 eV or more), 0.33 eV (12.1%) in 16 shifts between layers (with the right sign in 16 of the 16 of 0.3 eV or more) and 0.42 eV (42% of a typical shift of 1 eV) in 38 lines counted from another element's or from a metal's Fermi level. Our marks are 25% with nine right signs in ten for each of the first two groups, and 0.5 eV for the third. By those, the first misses. Without GeO₂'s values, whose miss led us to change Ge's PAW file, the first group was 0.29 eV (26.6%) off, and the first misses. 49 more measured values have no calculated one. A measured peak's assignment to a bonding is itself often inferred, and some were measured on another shell, as Ga's and Ge's 3d. Of the shifts in the first two groups, Si's 36 were 0.20 eV (10.8%) off. As a test of the frozen core, HSE06's shifts between gas molecules were set against all-electron ΔSCF in PySCF: Si 2p was, on average over 5 shifts, 0.26 eV (12%) too large. Each value is one atom's, in one small model, and atoms of one bonding differ by a few tenths of an eV in a glass. The core is frozen but for the hole."], "members": [{"member": "a vacancy of O, with Cl (built at O233), 0.1 Å into the amorphous SiO₂ from interface 1: Si169, 2.9 Å from the defect's centre, with bonds to four O", "HSE06": 0.53, "r²SCAN": 0.52}, {"member": "a vacancy of O, with F (built at O233), 0.4 Å into the orthorhombic Hf₀.₅Zr₀.₅O₂ from interface 1: Si169, 2.8 Å from the defect's centre, with bonds to four O", "HSE06": 0.55}, {"member": "a vacancy of O, with H (built at O233), 0.4 Å into the orthorhombic Hf₀.₅Zr₀.₅O₂ from interface 1: Si169, 2.7 Å from the defect's centre, with bonds to four O", "note": "With the defect in charge +1, 5 bonds beyond the defect's own atoms have formed or broken, so the changes include a rearrangement of the stack.", "HSE06": 0.57, "r²SCAN": 0.56, "PBEsol": 0.52}]}, {"quantity": "the change that the defect makes in an atom's Si 2p binding energy, in eV, with the defect in charge −1", "methods_and_checks": ["XPS binding energies by ΔSCF in VASP 6.6.1, with plane waves to 420 eV and PAW potentials, in the screened hybrid HSE06, the meta-GGA r²SCAN and the GGA PBEsol, each self-consistent. A binding energy is the total energy with one core electron taken from one atom, less the ground state's, with the atoms held. The valence electrons relax about the hole. The hole is spherical and has no spin, and the other core electrons are frozen, so there are no multiplets, spin–orbit splittings, satellites or widths. The structures were relaxed beforehand in our DFT code's HSE06. The runs have the one k-point (¼, ¼, ¼). The electron leaves the cell, and the hole's periodic images are removed by this study's own solution of Komsa and Pasquarello's model, with the layers' calculated optical permittivities. That leaves a lone hole at its nearest interface, with the thick layer on each side going on for ever, and with any layer of under 8.5 Å between them as it is. No layer has free carriers. The defect has the lowest form that a search found near its site, from starts that were built by rule or proposed by learned potentials. It's named as it was built, and its bonds show what it became. Only a few of the added and near atoms have a hole. Most near ones were picked for a bond to an added atom or for the largest change of their potential in our DFT code, so they aren't typical. Each charge has the spin that a search for lower electronic states found in our DFT code, and keeps it with the hole. Of the charges that stayed at the defect, those given are up to three that HSE06 has lowest as the Fermi level crosses the gap of orthorhombic Hf₀.₅Zr₀.₅O₂, with the one at its top, and the neutral one of a bare O vacancy. None under −4 was tried, and those over +4 only for some impurities and added protons. The defect's own images are removed by that model too, with static permittivities, and its cell is lined up with the clean stack at the far atoms. Each binding energy is calculated as a difference from the same line in a gas, and put on an absolute scale by the measured Si 2p at 107.3 eV in SiH₄ (as given in Ozaki, arXiv:1607.05544, 2016). A shift uses no measured value. The valence edge of orthorhombic Hf₀.₅Zr₀.₅O₂ is its bulk's, at the layer's middle in the clean stack, in each functional's own bands, and a crystal's includes spin–orbit coupling. Its distance from this cell's last filled level is our DFT code's, with r²SCAN's for PBEsol. A measurement from the Fermi level is higher by that level's height over the edge. Against measurements, this study's HSE06 values (r²SCAN's at metals) were off on average by 0.32 eV (28.4%) in 55 shifts of atoms at interfaces or defects (with the right sign in 50 of the 51 of 0.3 eV or more), 0.33 eV (12.1%) in 16 shifts between layers (with the right sign in 16 of the 16 of 0.3 eV or more) and 0.42 eV (42% of a typical shift of 1 eV) in 38 lines counted from another element's or from a metal's Fermi level. Our marks are 25% with nine right signs in ten for each of the first two groups, and 0.5 eV for the third. By those, the first misses. Without GeO₂'s values, whose miss led us to change Ge's PAW file, the first group was 0.29 eV (26.6%) off, and the first misses. 49 more measured values have no calculated one. A measured peak's assignment to a bonding is itself often inferred, and some were measured on another shell, as Ga's and Ge's 3d. Of the shifts in the first two groups, Si's 36 were 0.20 eV (10.8%) off. As a test of the frozen core, HSE06's shifts between gas molecules were set against all-electron ΔSCF in PySCF: Si 2p was, on average over 5 shifts, 0.26 eV (12%) too large. Each value is one atom's, in one small model, and atoms of one bonding differ by a few tenths of an eV in a glass. The core is frozen but for the hole."], "members": [{"member": "a vacancy of O, with Cl (built at O233), 0.1 Å into the amorphous SiO₂ from interface 1: Si169, 3.3 Å from the defect's centre, with bonds to three O and one Si", "note": "With the defect in charge −1, Si169 lies 1.8 Å from its own site in the clean stack; 6 bonds beyond the defect's own atoms have formed or broken, so the changes include a rearrangement of the stack.", "HSE06": -1.03, "r²SCAN": -1.04, "PBEsol": -0.91}, {"member": "a vacancy of O, with H (built at O233), 0.3 Å into the amorphous SiO₂ from interface 1: Si169, bonded to the added H, with bonds to two O, one H and one Zr", "note": "With the defect in charge −1, H262 lies 2.0 Å from the site of O233, on which it was put.", "r²SCAN": -2.28, "PBEsol": -2.05}]}, {"quantity": "the change that the defect makes in an atom's Zr 3d binding energy, in eV, with the defect in charge +1", "methods_and_checks": ["XPS binding energies by ΔSCF in VASP 6.6.1, with plane waves to 420 eV and PAW potentials, in the screened hybrid HSE06, the meta-GGA r²SCAN and the GGA PBEsol, each self-consistent. A binding energy is the total energy with one core electron taken from one atom, less the ground state's, with the atoms held. The valence electrons relax about the hole. The hole is spherical and has no spin, and the other core electrons are frozen, so there are no multiplets, spin–orbit splittings, satellites or widths. The structures were relaxed beforehand in our DFT code's HSE06. The runs have the one k-point (¼, ¼, ¼). The electron leaves the cell, and the hole's periodic images are removed by this study's own solution of Komsa and Pasquarello's model, with the layers' calculated optical permittivities. That leaves a lone hole at its nearest interface, with the thick layer on each side going on for ever, and with any layer of under 8.5 Å between them as it is. No layer has free carriers. The defect has the lowest form that a search found near its site, from starts that were built by rule or proposed by learned potentials. It's named as it was built, and its bonds show what it became. Only a few of the added and near atoms have a hole. Most near ones were picked for a bond to an added atom or for the largest change of their potential in our DFT code, so they aren't typical. Each charge has the spin that a search for lower electronic states found in our DFT code, and keeps it with the hole. Of the charges that stayed at the defect, those given are up to three that HSE06 has lowest as the Fermi level crosses the gap of orthorhombic Hf₀.₅Zr₀.₅O₂, with the one at its top, and the neutral one of a bare O vacancy. None under −4 was tried, and those over +4 only for some impurities and added protons. The defect's own images are removed by that model too, with static permittivities, and its cell is lined up with the clean stack at the far atoms. Each binding energy is calculated as a difference from the same line in a gas. A shift uses no measured value. The valence edge of orthorhombic Hf₀.₅Zr₀.₅O₂ is its bulk's, at the layer's middle in the clean stack, in each functional's own bands, and a crystal's includes spin–orbit coupling. Its distance from this cell's last filled level is our DFT code's, with r²SCAN's for PBEsol. A measurement from the Fermi level is higher by that level's height over the edge. Against measurements, this study's HSE06 values (r²SCAN's at metals) were off on average by 0.32 eV (28.4%) in 55 shifts of atoms at interfaces or defects (with the right sign in 50 of the 51 of 0.3 eV or more), 0.33 eV (12.1%) in 16 shifts between layers (with the right sign in 16 of the 16 of 0.3 eV or more) and 0.42 eV (42% of a typical shift of 1 eV) in 38 lines counted from another element's or from a metal's Fermi level. Our marks are 25% with nine right signs in ten for each of the first two groups, and 0.5 eV for the third. By those, the first misses. Without GeO₂'s values, whose miss led us to change Ge's PAW file, the first group was 0.29 eV (26.6%) off, and the first misses. 49 more measured values have no calculated one. A measured peak's assignment to a bonding is itself often inferred, and some were measured on another shell, as Ga's and Ge's 3d. As a test of the frozen core, HSE06's shifts between gas molecules were set against all-electron ΔSCF in PySCF: Zr 3d was, in one shift, 0.09 eV (4%) too large. Each value is one atom's, in one small model, and atoms of one bonding differ by a few tenths of an eV in a glass. The core is frozen but for the hole."], "members": [{"member": "a vacancy of O, with Cl (built at O233), 0.1 Å into the amorphous SiO₂ from interface 1: Zr44, bonded to the added Cl, with bonds to six O and one Cl", "HSE06": 0.07, "r²SCAN": 0.06, "PBEsol": 0.04}, {"member": "a vacancy of O, with F (built at O233), 0.4 Å into the orthorhombic Hf₀.₅Zr₀.₅O₂ from interface 1: Zr44, bonded to the added F, with bonds to six O and one F", "HSE06": 0.47, "r²SCAN": 0.44, "PBEsol": 0.42}, {"member": "a vacancy of O, with H (built at O233), 0.4 Å into the orthorhombic Hf₀.₅Zr₀.₅O₂ from interface 1: Zr44, bonded to the added H, with bonds to six O and one H", "note": "With the defect in charge +1, 5 bonds beyond the defect's own atoms have formed or broken, so the changes include a rearrangement of the stack.", "HSE06": 0.29, "r²SCAN": 0.29, "PBEsol": 0.26}], "agreement": {"margin": 0.1, "all methods": {"on_each_member's_sign": {"agree": 2, "disagree": 0, "too_close_to_tell": 1}, "on_each_pair's_order": {"agree": 3, "disagree": 0}}, "r²SCAN against HSE06": {"on_each_member's_sign": {"agree": 2, "disagree": 0, "too_close_to_tell": 1}, "on_each_pair's_order": {"agree": 3, "disagree": 0}, "mean_difference": -0.0133, "mean_absolute_difference_as_percent_of_the_mean_size": 4.8, "mean_absolute_difference_in_changes_between_members_as_percent_of_their_mean_size": 7.5}, "PBEsol against HSE06": {"on_each_member's_sign": {"agree": 2, "disagree": 0, "too_close_to_tell": 1}, "on_each_pair's_order": {"agree": 3, "disagree": 0}, "mean_difference": -0.0367, "mean_absolute_difference_as_percent_of_the_mean_size": 13.3, "mean_absolute_difference_in_changes_between_members_as_percent_of_their_mean_size": 5.0}}}, {"quantity": "the change that the defect makes in an atom's Zr 3d binding energy, in eV, with the defect in charge −1", "methods_and_checks": ["XPS binding energies by ΔSCF in VASP 6.6.1, with plane waves to 420 eV and PAW potentials, in the screened hybrid HSE06, the meta-GGA r²SCAN and the GGA PBEsol, each self-consistent. A binding energy is the total energy with one core electron taken from one atom, less the ground state's, with the atoms held. The valence electrons relax about the hole. The hole is spherical and has no spin, and the other core electrons are frozen, so there are no multiplets, spin–orbit splittings, satellites or widths. The structures were relaxed beforehand in our DFT code's HSE06. The runs have the one k-point (¼, ¼, ¼). The electron leaves the cell, and the hole's periodic images are removed by this study's own solution of Komsa and Pasquarello's model, with the layers' calculated optical permittivities. That leaves a lone hole at its nearest interface, with the thick layer on each side going on for ever, and with any layer of under 8.5 Å between them as it is. No layer has free carriers. The defect has the lowest form that a search found near its site, from starts that were built by rule or proposed by learned potentials. It's named as it was built, and its bonds show what it became. Only a few of the added and near atoms have a hole. Most near ones were picked for a bond to an added atom or for the largest change of their potential in our DFT code, so they aren't typical. Each charge has the spin that a search for lower electronic states found in our DFT code, and keeps it with the hole. Of the charges that stayed at the defect, those given are up to three that HSE06 has lowest as the Fermi level crosses the gap of orthorhombic Hf₀.₅Zr₀.₅O₂, with the one at its top, and the neutral one of a bare O vacancy. None under −4 was tried, and those over +4 only for some impurities and added protons. The defect's own images are removed by that model too, with static permittivities, and its cell is lined up with the clean stack at the far atoms. Each binding energy is calculated as a difference from the same line in a gas. A shift uses no measured value. The valence edge of orthorhombic Hf₀.₅Zr₀.₅O₂ is its bulk's, at the layer's middle in the clean stack, in each functional's own bands, and a crystal's includes spin–orbit coupling. Its distance from this cell's last filled level is our DFT code's, with r²SCAN's for PBEsol. A measurement from the Fermi level is higher by that level's height over the edge. Against measurements, this study's HSE06 values (r²SCAN's at metals) were off on average by 0.32 eV (28.4%) in 55 shifts of atoms at interfaces or defects (with the right sign in 50 of the 51 of 0.3 eV or more), 0.33 eV (12.1%) in 16 shifts between layers (with the right sign in 16 of the 16 of 0.3 eV or more) and 0.42 eV (42% of a typical shift of 1 eV) in 38 lines counted from another element's or from a metal's Fermi level. Our marks are 25% with nine right signs in ten for each of the first two groups, and 0.5 eV for the third. By those, the first misses. Without GeO₂'s values, whose miss led us to change Ge's PAW file, the first group was 0.29 eV (26.6%) off, and the first misses. 49 more measured values have no calculated one. A measured peak's assignment to a bonding is itself often inferred, and some were measured on another shell, as Ga's and Ge's 3d. As a test of the frozen core, HSE06's shifts between gas molecules were set against all-electron ΔSCF in PySCF: Zr 3d was, in one shift, 0.09 eV (4%) too large. Each value is one atom's, in one small model, and atoms of one bonding differ by a few tenths of an eV in a glass. The core is frozen but for the hole."], "members": [{"member": "a vacancy of O, with Cl (built at O233), 0.1 Å into the amorphous SiO₂ from interface 1: Zr44, bonded to the added Cl, with bonds to six O and one Cl", "note": "With the defect in charge −1, Si169 lies 1.8 Å from its own site in the clean stack; 6 bonds beyond the defect's own atoms have formed or broken, so the changes include a rearrangement of the stack.", "HSE06": -0.33, "r²SCAN": -0.31, "PBEsol": -0.3}, {"member": "a vacancy of O, with H (built at O233), 0.3 Å into the amorphous SiO₂ from interface 1: Zr44, 4.0 Å from the defect's centre, with bonds to six O and one Si", "note": "With the defect in charge −1, H262 lies 2.0 Å from the site of O233, on which it was put.", "HSE06": -0.78, "PBEsol": -0.64}, {"member": "a vacancy of O, with N (built at O233), 0.3 Å into the orthorhombic Hf₀.₅Zr₀.₅O₂ from interface 1: Zr44, bonded to the added N, with bonds to six O and one N", "HSE06": -0.93, "r²SCAN": -0.87, "PBEsol": -0.8}]}, {"quantity": "the change that the defect makes in an atom's O 1s binding energy, in eV, with the defect in charge +3", "methods_and_checks": ["XPS binding energies by ΔSCF in VASP 6.6.1, with plane waves to 420 eV and PAW potentials, in the screened hybrid HSE06, the meta-GGA r²SCAN and the GGA PBEsol, each self-consistent. A binding energy is the total energy with one core electron taken from one atom, less the ground state's, with the atoms held. The valence electrons relax about the hole. The hole is spherical and has no spin, and the other core electrons are frozen, so there are no multiplets, spin–orbit splittings, satellites or widths. The structures were relaxed beforehand in our DFT code's HSE06. The runs have the one k-point (¼, ¼, ¼). The electron leaves the cell, and the hole's periodic images are removed by this study's own solution of Komsa and Pasquarello's model, with the layers' calculated optical permittivities. That leaves a lone hole at its nearest interface, with the thick layer on each side going on for ever, and with any layer of under 8.5 Å between them as it is. No layer has free carriers. The defect has the lowest form that a search found near its site, from starts that were built by rule or proposed by learned potentials. It's named as it was built, and its bonds show what it became. Only a few of the added and near atoms have a hole. Most near ones were picked for a bond to an added atom or for the largest change of their potential in our DFT code, so they aren't typical. Each charge has the spin that a search for lower electronic states found in our DFT code, and keeps it with the hole. Of the charges that stayed at the defect, those given are up to three that HSE06 has lowest as the Fermi level crosses the gap of orthorhombic Hf₀.₅Zr₀.₅O₂, with the one at its top, and the neutral one of a bare O vacancy. None under −4 was tried, and those over +4 only for some impurities and added protons. The defect's own images are removed by that model too, with static permittivities, and its cell is lined up with the clean stack at the far atoms. Each binding energy is calculated as a difference from the same line in a gas, and put on an absolute scale by the measured O 1s at 539.9 eV in H₂O (as given in Huang, J. Chem. Theory Comput., 20, 7990, 2024). A shift uses no measured value. The valence edge of orthorhombic Hf₀.₅Zr₀.₅O₂ is its bulk's, at the layer's middle in the clean stack, in each functional's own bands, and a crystal's includes spin–orbit coupling. Its distance from this cell's last filled level is our DFT code's, with r²SCAN's for PBEsol. A measurement from the Fermi level is higher by that level's height over the edge. Against measurements, this study's HSE06 values (r²SCAN's at metals) were off on average by 0.32 eV (28.4%) in 55 shifts of atoms at interfaces or defects (with the right sign in 50 of the 51 of 0.3 eV or more), 0.33 eV (12.1%) in 16 shifts between layers (with the right sign in 16 of the 16 of 0.3 eV or more) and 0.42 eV (42% of a typical shift of 1 eV) in 38 lines counted from another element's or from a metal's Fermi level. Our marks are 25% with nine right signs in ten for each of the first two groups, and 0.5 eV for the third. By those, the first misses. Without GeO₂'s values, whose miss led us to change Ge's PAW file, the first group was 0.29 eV (26.6%) off, and the first misses. 49 more measured values have no calculated one. A measured peak's assignment to a bonding is itself often inferred, and some were measured on another shell, as Ga's and Ge's 3d. Of the shifts in the first two groups, O's 12 were 0.50 eV (32.1%) off. As a test of the frozen core, HSE06's shifts between gas molecules were set against all-electron ΔSCF in PySCF: O 1s was, on average over 15 shifts, 0.02 eV (1%) off. Each value is one atom's, in one small model, and atoms of one bonding differ by a few tenths of an eV in a glass. The core is frozen but for the hole."], "members": [{"member": "a vacancy of O, with Cl (built at O233), 0.5 Å into the amorphous SiO₂ from interface 1: O242, 3.3 Å from the defect's centre, with bonds to two Si, one Hf and one Zr"}, {"member": "a vacancy of O, with H (built at O233), 1.4 Å into the amorphous SiO₂ from interface 1: O199, bonded to the added H, with bonds to one H, one Hf and one Si", "note": "With the defect in charge +3, the passivant has left the vacancy's neighbours, and bonds only to O199; H262 lies 6.0 Å from the site of O233, on which it was put; 5 bonds beyond the defect's own atoms have formed or broken, so the changes include a rearrangement of the stack."}]}, {"quantity": "the change that the defect makes in an atom's Si 2p binding energy, in eV, with the defect in charge +3", "methods_and_checks": ["XPS binding energies by ΔSCF in VASP 6.6.1, with plane waves to 420 eV and PAW potentials, in the screened hybrid HSE06, the meta-GGA r²SCAN and the GGA PBEsol, each self-consistent. A binding energy is the total energy with one core electron taken from one atom, less the ground state's, with the atoms held. The valence electrons relax about the hole. The hole is spherical and has no spin, and the other core electrons are frozen, so there are no multiplets, spin–orbit splittings, satellites or widths. The structures were relaxed beforehand in our DFT code's HSE06. The runs have the one k-point (¼, ¼, ¼). The electron leaves the cell, and the hole's periodic images are removed by this study's own solution of Komsa and Pasquarello's model, with the layers' calculated optical permittivities. That leaves a lone hole at its nearest interface, with the thick layer on each side going on for ever, and with any layer of under 8.5 Å between them as it is. No layer has free carriers. The defect has the lowest form that a search found near its site, from starts that were built by rule or proposed by learned potentials. It's named as it was built, and its bonds show what it became. Only a few of the added and near atoms have a hole. Most near ones were picked for a bond to an added atom or for the largest change of their potential in our DFT code, so they aren't typical. Each charge has the spin that a search for lower electronic states found in our DFT code, and keeps it with the hole. Of the charges that stayed at the defect, those given are up to three that HSE06 has lowest as the Fermi level crosses the gap of orthorhombic Hf₀.₅Zr₀.₅O₂, with the one at its top, and the neutral one of a bare O vacancy. None under −4 was tried, and those over +4 only for some impurities and added protons. The defect's own images are removed by that model too, with static permittivities, and its cell is lined up with the clean stack at the far atoms. Each binding energy is calculated as a difference from the same line in a gas, and put on an absolute scale by the measured Si 2p at 107.3 eV in SiH₄ (as given in Ozaki, arXiv:1607.05544, 2016). A shift uses no measured value. The valence edge of orthorhombic Hf₀.₅Zr₀.₅O₂ is its bulk's, at the layer's middle in the clean stack, in each functional's own bands, and a crystal's includes spin–orbit coupling. Its distance from this cell's last filled level is our DFT code's, with r²SCAN's for PBEsol. A measurement from the Fermi level is higher by that level's height over the edge. Against measurements, this study's HSE06 values (r²SCAN's at metals) were off on average by 0.32 eV (28.4%) in 55 shifts of atoms at interfaces or defects (with the right sign in 50 of the 51 of 0.3 eV or more), 0.33 eV (12.1%) in 16 shifts between layers (with the right sign in 16 of the 16 of 0.3 eV or more) and 0.42 eV (42% of a typical shift of 1 eV) in 38 lines counted from another element's or from a metal's Fermi level. Our marks are 25% with nine right signs in ten for each of the first two groups, and 0.5 eV for the third. By those, the first misses. Without GeO₂'s values, whose miss led us to change Ge's PAW file, the first group was 0.29 eV (26.6%) off, and the first misses. 49 more measured values have no calculated one. A measured peak's assignment to a bonding is itself often inferred, and some were measured on another shell, as Ga's and Ge's 3d. Of the shifts in the first two groups, Si's 36 were 0.20 eV (10.8%) off. As a test of the frozen core, HSE06's shifts between gas molecules were set against all-electron ΔSCF in PySCF: Si 2p was, on average over 5 shifts, 0.26 eV (12%) too large. Each value is one atom's, in one small model, and atoms of one bonding differ by a few tenths of an eV in a glass. The core is frozen but for the hole."], "members": [{"member": "a vacancy of O, with Cl (built at O233), 0.5 Å into the amorphous SiO₂ from interface 1: Si169, 3.2 Å from the defect's centre, with bonds to four O", "HSE06": 1.2, "r²SCAN": 1.17, "PBEsol": 1.1}, {"member": "a vacancy of O, with H (built at O233), 1.4 Å into the amorphous SiO₂ from interface 1: Si169, 6.6 Å from the defect's centre, with bonds to four O", "note": "With the defect in charge +3, the passivant has left the vacancy's neighbours, and bonds only to O199; H262 lies 6.0 Å from the site of O233, on which it was put; 5 bonds beyond the defect's own atoms have formed or broken, so the changes include a rearrangement of the stack."}]}, {"quantity": "the change that the defect makes in an atom's Zr 3d binding energy, in eV, with the defect in charge +3", "methods_and_checks": ["XPS binding energies by ΔSCF in VASP 6.6.1, with plane waves to 420 eV and PAW potentials, in the screened hybrid HSE06, the meta-GGA r²SCAN and the GGA PBEsol, each self-consistent. A binding energy is the total energy with one core electron taken from one atom, less the ground state's, with the atoms held. The valence electrons relax about the hole. The hole is spherical and has no spin, and the other core electrons are frozen, so there are no multiplets, spin–orbit splittings, satellites or widths. The structures were relaxed beforehand in our DFT code's HSE06. The runs have the one k-point (¼, ¼, ¼). The electron leaves the cell, and the hole's periodic images are removed by this study's own solution of Komsa and Pasquarello's model, with the layers' calculated optical permittivities. That leaves a lone hole at its nearest interface, with the thick layer on each side going on for ever, and with any layer of under 8.5 Å between them as it is. No layer has free carriers. The defect has the lowest form that a search found near its site, from starts that were built by rule or proposed by learned potentials. It's named as it was built, and its bonds show what it became. Only a few of the added and near atoms have a hole. Most near ones were picked for a bond to an added atom or for the largest change of their potential in our DFT code, so they aren't typical. Each charge has the spin that a search for lower electronic states found in our DFT code, and keeps it with the hole. Of the charges that stayed at the defect, those given are up to three that HSE06 has lowest as the Fermi level crosses the gap of orthorhombic Hf₀.₅Zr₀.₅O₂, with the one at its top, and the neutral one of a bare O vacancy. None under −4 was tried, and those over +4 only for some impurities and added protons. The defect's own images are removed by that model too, with static permittivities, and its cell is lined up with the clean stack at the far atoms. Each binding energy is calculated as a difference from the same line in a gas. A shift uses no measured value. The valence edge of orthorhombic Hf₀.₅Zr₀.₅O₂ is its bulk's, at the layer's middle in the clean stack, in each functional's own bands, and a crystal's includes spin–orbit coupling. Its distance from this cell's last filled level is our DFT code's, with r²SCAN's for PBEsol. A measurement from the Fermi level is higher by that level's height over the edge. Against measurements, this study's HSE06 values (r²SCAN's at metals) were off on average by 0.32 eV (28.4%) in 55 shifts of atoms at interfaces or defects (with the right sign in 50 of the 51 of 0.3 eV or more), 0.33 eV (12.1%) in 16 shifts between layers (with the right sign in 16 of the 16 of 0.3 eV or more) and 0.42 eV (42% of a typical shift of 1 eV) in 38 lines counted from another element's or from a metal's Fermi level. Our marks are 25% with nine right signs in ten for each of the first two groups, and 0.5 eV for the third. By those, the first misses. Without GeO₂'s values, whose miss led us to change Ge's PAW file, the first group was 0.29 eV (26.6%) off, and the first misses. 49 more measured values have no calculated one. A measured peak's assignment to a bonding is itself often inferred, and some were measured on another shell, as Ga's and Ge's 3d. As a test of the frozen core, HSE06's shifts between gas molecules were set against all-electron ΔSCF in PySCF: Zr 3d was, in one shift, 0.09 eV (4%) too large. Each value is one atom's, in one small model, and atoms of one bonding differ by a few tenths of an eV in a glass. The core is frozen but for the hole."], "members": [{"member": "a vacancy of O, with Cl (built at O233), 0.5 Å into the amorphous SiO₂ from interface 1: Zr44, bonded to the added Cl, with bonds to six O and one Cl", "HSE06": 0.74, "PBEsol": 0.65}, {"member": "a vacancy of O, with H (built at O233), 1.4 Å into the amorphous SiO₂ from interface 1: Zr44, 7.3 Å from the defect's centre, with bonds to six O", "note": "With the defect in charge +3, the passivant has left the vacancy's neighbours, and bonds only to O199; H262 lies 6.0 Å from the site of O233, on which it was put; 5 bonds beyond the defect's own atoms have formed or broken, so the changes include a rearrangement of the stack."}, {"member": "a vacancy of O, with N (built at O233), 0.1 Å into the orthorhombic Hf₀.₅Zr₀.₅O₂ from interface 1: Zr44, 2.5 Å from the defect's centre, with bonds to seven O", "note": "With the defect in charge +3, O225 lies 2.7 Å from its own site in the clean stack; 8 bonds beyond the defect's own atoms have formed or broken, so the changes include a rearrangement of the stack."}]}, {"quantity": "the change that the defect makes in an atom's Hf 4f binding energy, in eV, with the defect in charge −1", "methods_and_checks": ["XPS binding energies by ΔSCF in VASP 6.6.1, with plane waves to 420 eV and PAW potentials, in the screened hybrid HSE06, the meta-GGA r²SCAN and the GGA PBEsol, each self-consistent. A binding energy is the total energy with one core electron taken from one atom, less the ground state's, with the atoms held. The valence electrons relax about the hole. The hole is spherical and has no spin, and the other core electrons are frozen, so there are no multiplets, spin–orbit splittings, satellites or widths. The structures were relaxed beforehand in our DFT code's HSE06. The runs have the one k-point (¼, ¼, ¼). The electron leaves the cell, and the hole's periodic images are removed by this study's own solution of Komsa and Pasquarello's model, with the layers' calculated optical permittivities. That leaves a lone hole at its nearest interface, with the thick layer on each side going on for ever, and with any layer of under 8.5 Å between them as it is. No layer has free carriers. The defect has the lowest form that a search found near its site, from starts that were built by rule or proposed by learned potentials. It's named as it was built, and its bonds show what it became. Only a few of the added and near atoms have a hole. Most near ones were picked for a bond to an added atom or for the largest change of their potential in our DFT code, so they aren't typical. Each charge has the spin that a search for lower electronic states found in our DFT code, and keeps it with the hole. Of the charges that stayed at the defect, those given are up to three that HSE06 has lowest as the Fermi level crosses the gap of orthorhombic Hf₀.₅Zr₀.₅O₂, with the one at its top, and the neutral one of a bare O vacancy. None under −4 was tried, and those over +4 only for some impurities and added protons. The defect's own images are removed by that model too, with static permittivities, and its cell is lined up with the clean stack at the far atoms. Each binding energy is calculated as a difference from the same line in a gas. A shift uses no measured value. The valence edge of orthorhombic Hf₀.₅Zr₀.₅O₂ is its bulk's, at the layer's middle in the clean stack, in each functional's own bands, and a crystal's includes spin–orbit coupling. Its distance from this cell's last filled level is our DFT code's, with r²SCAN's for PBEsol. A measurement from the Fermi level is higher by that level's height over the edge. Against measurements, this study's HSE06 values (r²SCAN's at metals) were off on average by 0.32 eV (28.4%) in 55 shifts of atoms at interfaces or defects (with the right sign in 50 of the 51 of 0.3 eV or more), 0.33 eV (12.1%) in 16 shifts between layers (with the right sign in 16 of the 16 of 0.3 eV or more) and 0.42 eV (42% of a typical shift of 1 eV) in 38 lines counted from another element's or from a metal's Fermi level. Our marks are 25% with nine right signs in ten for each of the first two groups, and 0.5 eV for the third. By those, the first misses. Without GeO₂'s values, whose miss led us to change Ge's PAW file, the first group was 0.29 eV (26.6%) off, and the first misses. 49 more measured values have no calculated one. A measured peak's assignment to a bonding is itself often inferred, and some were measured on another shell, as Ga's and Ge's 3d. As a test of the frozen core, HSE06's shifts between gas molecules were set against all-electron ΔSCF in PySCF: Hf 4f was, on average over 3 shifts, 0.29 eV (21%) too large. Each value is one atom's, in one small model, and atoms of one bonding differ by a few tenths of an eV in a glass. The core is frozen but for the hole."], "members": [{"member": "a vacancy of O, with H (built at O233), 0.3 Å into the amorphous SiO₂ from interface 1: Hf46, bonded to the added H, with bonds to six O and one H", "note": "With the defect in charge −1, H262 lies 2.0 Å from the site of O233, on which it was put.", "HSE06": -0.65, "r²SCAN": -0.65}, {"member": "a vacancy of O, with N (built at O233), 0.3 Å into the orthorhombic Hf₀.₅Zr₀.₅O₂ from interface 1: Hf46, bonded to the added N, with bonds to six O and one N", "HSE06": -0.8, "r²SCAN": -0.77}]}, {"quantity": "the change that the defect makes in an atom's Hf 4f binding energy, in eV, with the defect in charge +3", "methods_and_checks": ["XPS binding energies by ΔSCF in VASP 6.6.1, with plane waves to 420 eV and PAW potentials, in the screened hybrid HSE06, the meta-GGA r²SCAN and the GGA PBEsol, each self-consistent. A binding energy is the total energy with one core electron taken from one atom, less the ground state's, with the atoms held. The valence electrons relax about the hole. The hole is spherical and has no spin, and the other core electrons are frozen, so there are no multiplets, spin–orbit splittings, satellites or widths. The structures were relaxed beforehand in our DFT code's HSE06. The runs have the one k-point (¼, ¼, ¼). The electron leaves the cell, and the hole's periodic images are removed by this study's own solution of Komsa and Pasquarello's model, with the layers' calculated optical permittivities. That leaves a lone hole at its nearest interface, with the thick layer on each side going on for ever, and with any layer of under 8.5 Å between them as it is. No layer has free carriers. The defect has the lowest form that a search found near its site, from starts that were built by rule or proposed by learned potentials. It's named as it was built, and its bonds show what it became. Only a few of the added and near atoms have a hole. Most near ones were picked for a bond to an added atom or for the largest change of their potential in our DFT code, so they aren't typical. Each charge has the spin that a search for lower electronic states found in our DFT code, and keeps it with the hole. Of the charges that stayed at the defect, those given are up to three that HSE06 has lowest as the Fermi level crosses the gap of orthorhombic Hf₀.₅Zr₀.₅O₂, with the one at its top, and the neutral one of a bare O vacancy. None under −4 was tried, and those over +4 only for some impurities and added protons. The defect's own images are removed by that model too, with static permittivities, and its cell is lined up with the clean stack at the far atoms. Each binding energy is calculated as a difference from the same line in a gas. A shift uses no measured value. The valence edge of orthorhombic Hf₀.₅Zr₀.₅O₂ is its bulk's, at the layer's middle in the clean stack, in each functional's own bands, and a crystal's includes spin–orbit coupling. Its distance from this cell's last filled level is our DFT code's, with r²SCAN's for PBEsol. A measurement from the Fermi level is higher by that level's height over the edge. Against measurements, this study's HSE06 values (r²SCAN's at metals) were off on average by 0.32 eV (28.4%) in 55 shifts of atoms at interfaces or defects (with the right sign in 50 of the 51 of 0.3 eV or more), 0.33 eV (12.1%) in 16 shifts between layers (with the right sign in 16 of the 16 of 0.3 eV or more) and 0.42 eV (42% of a typical shift of 1 eV) in 38 lines counted from another element's or from a metal's Fermi level. Our marks are 25% with nine right signs in ten for each of the first two groups, and 0.5 eV for the third. By those, the first misses. Without GeO₂'s values, whose miss led us to change Ge's PAW file, the first group was 0.29 eV (26.6%) off, and the first misses. 49 more measured values have no calculated one. A measured peak's assignment to a bonding is itself often inferred, and some were measured on another shell, as Ga's and Ge's 3d. As a test of the frozen core, HSE06's shifts between gas molecules were set against all-electron ΔSCF in PySCF: Hf 4f was, on average over 3 shifts, 0.29 eV (21%) too large. Each value is one atom's, in one small model, and atoms of one bonding differ by a few tenths of an eV in a glass. The core is frozen but for the hole."], "members": [{"member": "a vacancy of O, with H (built at O233), 1.4 Å into the amorphous SiO₂ from interface 1: Hf46, 4.6 Å from the defect's centre, with bonds to six O", "note": "With the defect in charge +3, the passivant has left the vacancy's neighbours, and bonds only to O199; H262 lies 6.0 Å from the site of O233, on which it was put; 5 bonds beyond the defect's own atoms have formed or broken, so the changes include a rearrangement of the stack."}, {"member": "a vacancy of O, with N (built at O233), 0.1 Å into the orthorhombic Hf₀.₅Zr₀.₅O₂ from interface 1: Hf46, bonded to the added N, with bonds to five O and one N", "note": "With the defect in charge +3, O225 lies 2.7 Å from its own site in the clean stack; 8 bonds beyond the defect's own atoms have formed or broken, so the changes include a rearrangement of the stack."}]}]}